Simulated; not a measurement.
{"formula": "Rh5Ir", "space_group": "C2/m", "property": "optical response and colour of a metal", "method": {"name": "r²SCAN", "program": "dft", "known_error": "In our tests on 21 metals, its reflectance near 633 nm missed the measured one by 4 percentage points in the median, but by 19 to 28 in copper, TiN and AuAl₂, and in an earlier test by 38 in VN."}, "notes": ["The spectrum is that of independent particles, without local fields or spin–orbit coupling. The free electrons' damping isn't calculated, but taken as 0.1 eV. The transitions between bands are smeared by 0.1 eV, and their lifetimes, which would smooth peaks and dips, are left out.", "A reflectance is a flat surface's at normal incidence, and the colour is that of its mirror reflection in daylight. They and ε are means over polarisations. The film is free-standing and has that mean ε, and the sunlight is AM1.5G. The sphere is far smaller than the wavelength, and a value for a range is a mean over photon energy. The dip is the lowest clear local minimum from 390 to 750 nm, and its place is only rough.", "The lowest plasmon is taken as the first energy at which ε₁ rises through zero with an ε₂ under 2, or under 5 if that zero is sharp. The strongest peak of energy loss can lie far higher. Over 8 eV ε₁ often grazes zero, so the plasmon can be many eV wide, and another zero could have counted. Its energy hasn't been tested against measurement."], "values": {"unscreened_plasma_energy_of_free_electrons_eV": 8.67, "least_unscreened_plasma_energy_over_polarisations_eV": 8.5, "polarisation_of_plasmon_and_onset": "none, as they are those of the mean ε", "lowest_plasmon_eV": 9.09, "interband_onset_eV": null, "reflectance_percent": {"450 nm": 77, "550 nm": 82, "633 nm": 82, "650 nm": 82}, "permittivity_at_633_nm": {"ε1": -38, "ε2": 36}, "dip_in_reflectance": {"wavelength_nm": 390, "reflectance_percent": 73}, "interband_ε2": {"0.5 eV": 125, "0.75 eV": 72, "1 eV": 58, "1.25 eV": 53, "1.5 eV": 50, "2 eV": 33, "3 eV": 16, "5 eV": 3.9}, "plasmonic_quality_−ε1/ε2_at_633_nm": 1.1, "colour_CIELAB": {"L*": 92, "a*": -1, "b*": 3, "C*": 3}, "sunlight_absorbed_by_an_opaque_piece_percent": 17, "daylight_through_a_10_nm_film_percent": 9, "width_of_hyperbolic_range_eV": 0.0, "absorption_of_a_small_sphere_in_water_um2_per_um3": {"400 to 700 nm": 6.3, "700 to 1350 nm": 1.5}, "mean_interband_ε2_from_800_to_2500_nm": 65}, "structure": {"cell": {"a": 8.513, "b": 3.806, "c": 5.383, "beta": 108.44}, "sites": [["Rh", "2a", 0, 0, 0], ["Rh", "4i", 0.3332, 0, 0.6658], ["Rh", "4i", 0.3353, 0, 0.1683], ["Ir", "2c", 0, 0, 0.5]], "relaxed_in": "r²SCAN", "starting_structure": "a calculated one from the Alexandria database"}, "ground_state": {"method": "r²SCAN", "program": "dft", "energy_above_hull_meV_per_atom": 2, "magnetic_order": "none"}, "notes_on_the_results": {"notes": ["The free electrons' plasma energy is 8.67 eV (8.9 at 16° from c, 8.6 at 34° from a and 8.5 along b). With the transitions between bands, the lowest plasmon lies at 9.09 eV, where the mean ε₁ rises through zero and ε₂, with the free electrons' part, is 1.5.", "The mean ε₂ of the transitions between bands is already over 1 at 0.3 eV, the lowest energy that is looked at, so no onset is given. A clear window, in which it stays under 1 just above the plasmon, is looked for only where the plasmon lies under 5 eV.", "The absorption of a small sphere of it in water has no strong, clear peak between 0.5 and 5 eV, but rises to 79 μm² per μm³ by 5 eV. The sphere's plasmon needs ε₁ near −3.5 and a small ε₂."]}, "run_times": {"this_property": ["r²SCAN single point with independent-particle optics (6 atoms, 784 k-points, 111 bands, k·p interpolation between the k-points): 3.1 min on 4 vCPUs (AMD EPYC)."]}}